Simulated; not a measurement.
{"formula": "Nb12NiAl3", "space_group": "Pmmm", "property": "orbital make-up of the electronic states", "method": {"name": "r²SCAN, with Löwdin's projections of the states", "program": "our DFT code", "known_error": "In our tests on 61 crystals, our DFT code and VASP agreed within 0.05 eV on a centre and 1 point on a share nine times in ten, but another choice of orbitals often changes a share by 10 to 60% of itself, and typically moves a centre by 0.1 eV, or by 0.3 for an early metal's d and 0.7 for a metal's p."}, "notes": ["Our DFT code projects the states on free atoms' orbitals, made orthogonal by Löwdin's method, and our own script averages over energy, so counts and shares are approximate.", "A shell's centre is the mean energy of the middle 80% of its filled states, over all its element's atoms, and its marks are the means around their 10% and 90% points. Its count includes its share of the bonds, so a formally empty shell has one too.", "Energies are from the Fermi level, and states are counted down to −12 eV, or −17 for Nb 4d and Al 3p. A shell may have gaps between its marks, so its centre is a mean and needn't be a level. Weight in a distant band can pull a mark far out, and the centre too.", "Densities of states are of both spins, and are converged to about 5%, except beside narrow peaks and in dips. Those at the Fermi level are averaged over about 0.1 eV, so beside a steep edge they take in its tail.", "The rest of the states lies in shells that aren't named, such as most elements' outer s, or in no orbital, as between the atoms. Most metals' empty p shells aren't projected on, so their neighbours' counts and shares take in part of that weight."], "caution": "The crystal's structure or ground state is in some doubt; see the notes after the results.", "structure": {"cell": {"a": 5.137, "b": 5.162, "c": 10.335}, "sites": [["Nb", "2m", 0, 0.256, 0], ["Nb", "2n", 0, 0.2436, 0.5], ["Nb", "2s", 0.5, 0, 0.1187], ["Nb", "2s", 0.5, 0, 0.3711], ["Nb", "4x", 0.2511, 0.5, 0.245], ["Ni", "1f", 0.5, 0.5, 0], ["Al", "1h", 0.5, 0.5, 0.5], ["Al", "2q", 0, 0, 0.2511]], "relaxed_in": "r²SCAN", "starting_structure": "a calculated one from the Alexandria database"}, "values": {"filled_shells": {"Nb 4d": {"electrons_per_atom": 4.3, "centre_eV": -1.96, "lower_mark_eV": -3.9, "upper_mark_eV": -0.4}, "Ni 3d": {"electrons_per_atom": 8.7, "centre_eV": -2.31, "lower_mark_eV": -3.3, "upper_mark_eV": -1.2}, "Al 3p": {"electrons_per_atom": 2.2, "centre_eV": -2.56, "lower_mark_eV": -4.2, "upper_mark_eV": -0.8}}, "states_at_the_fermi_level_per_eV_per_atom": 1.21, "mean_states_per_eV_per_atom_in_ranges_from_the_fermi_level": {"−1.5 to 0 eV": 0.99, "−0.3 to 0 eV": 0.99, "0 to 0.3 eV": 1.29, "0 to 1.5 eV": 0.69}, "shares_at_the_fermi_level_percent": {"Nb 4d": 80, "Al 3p": 5, "Ni 3d": 5, "the rest": 9}, "states_at_the_fermi_level_per_eV_per_atom_of_its_element": {"Nb 4d": 1.3, "Ni 3d": 0.96, "Al 3p": 0.34}}, "ground_state": {"method": "r²SCAN", "program": "our DFT code", "energy_above_hull_meV_per_atom": 41, "magnetic_order": "ferromagnetic", "kind_of_order_is_decided_in_this_method": false}, "notes_on_the_results": {"notes": ["Within 1.5 eV of the Fermi level the density of states, per eV and atom and averaged over about 0.1 eV, is highest (1.34) at +0.15 eV. It stays above half of that from −0.62 to +0.58 eV. Within 1.5 eV of the Fermi level it is lowest (0.40) at +0.90 eV.", "The remaining notes are on the crystal's structure and ground state.", "The magnetic order is undecided, since the lowest states are too close to rank with confidence. DFT often gives a metal weak moments that the real one lacks, so this one's may not be real."]}, "run_times": {"this_property": ["Our DFT code, r²SCAN single point with density of states, 2 runs (16 atoms, 1,183-point k-mesh for the density of states, spin-polarised): 1.7 min (196 k-points) and 7.3 min (726 k-points) on 16 vCPUs (AMD EPYC)."]}}